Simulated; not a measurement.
{"formula": "La6SnSe5", "space_group": "C2/m", "property": "Bader charges", "method": {"name": "r²SCAN+rVV10, with Bader's analysis of the density", "program": "our DFT code", "known_error": "In our tests on over 100 crystals, our DFT code's and VASP's mean charges of an element differed by 0.01 e in the median, and by about 0.3 e at most, in perchlorates, where our DFT code's match a calculation with all the electrons."}, "notes": ["A Bader charge is not an oxidation state: in a salt it's usually smaller, and in an alloy it also counts how the atoms share the space.", "Our own script averages the atoms' charges, and gives any maximum of the density on a bond between two like atoms of a non-metal or metalloid to those atoms.", "Electrons between the atoms, as in an electride, count as an atom's unless the density has a maximum there.", "The values leave out spin–orbit coupling."], "structure": {"cell": {"a": 7.558, "b": 13.096, "c": 7.561, "beta": 109.51}, "sites": [["La", "4i", 0.2548, 0, 0.7469], ["La", "8j", 0.2456, 0.3307, 0.7448], ["Sn", "2a", 0, 0, 0], ["Se", "2d", 0, 0.5, 0.5], ["Se", "4g", 0, 0.3327, 0], ["Se", "4h", 0, 0.1637, 0.5]], "relaxed_in": "r²SCAN+rVV10", "starting_structure": "a calculated one from the Alexandria database"}, "values": {"mean_charges_e": {"La": 1.55, "Sn": -1.82, "Se": -1.5}, "mean_basin_volumes_Å3": {"La": 23.9, "Sn": 41.8, "Se": 33.5}}, "ground_state": {"method": "r²SCAN+rVV10", "program": "our DFT code", "energy_above_hull_meV_per_atom": 2, "magnetic_order": "none"}, "run_times": {"this_property": ["Our DFT code, r²SCAN+rVV10 single point with Bader charges (12 atoms, 294 k-points): 31 s on 16 vCPUs (AMD EPYC)."]}}